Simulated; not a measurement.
{"formula": "TlCeTe2", "space_group": "R-3m", "property": "effective masses", "method": {"name": "r²SCAN+rVV10 without spin–orbit coupling or phonons, as the bare bands' conductivity masses, averaged over each edge's carriers at 300 K", "program": "The DFT code and BoltzTraP2 26.3.1"}, "notes": ["A carrier's mass is the harmonic mean over directions.", "The distance to the next band is the least at one k-point, among the states within 0.1 eV of the edge.", "The masses are averaged over magnetic domains.", "Spin–orbit coupling on its heavy atoms can change the masses markedly.", "The moments are held in their order, which a real crystal may have lost at 300 K. Another order, even of nearly the same energy, can halve or double a heavy mass.", "Values are capped at 50 mₑ. A heavier mass is only rough, and the interpolation's noise can make it far too light.", "The remaining notes are on the crystal's structure and ground state.", "r²SCAN leaves the 4f electron of trivalent Ce at the Fermi level, which can make an insulator a metal. A partly filled 4f shell has several states in r²SCAN, and a calculation can end in one that is up to 0.1 eV per atom above the lowest.", "r²SCAN+rVV10 can choose the wrong magnetic order, or give one to a crystal that really has none."], "caution": "Some of these results are doubtful; see the notes after them.", "structure": {"cell": {"a": 4.591, "c": 24.121}, "sites": [["Tl", "3a", 0, 0, 0], ["Ce", "3b", 0, 0, 0.5], ["Te", "6c", 0, 0, 0.2411]], "relaxed_in": "r²SCAN+rVV10", "starting_structure": "a calculated one from the Open Quantum Materials Database"}, "values": {"electron_mass_mₑ": 14, "electron_masses_by_direction_mₑ": {"in the ab plane": 10, "along c": 38}, "electron_density_of_states_mass_mₑ": 21, "effective_density_of_conduction_states_at_300_K_per_cm3": 2.4e+21, "distance_to_the_next_conduction_band_of_its_spin_eV": 0.0, "hole_mass_mₑ": "over 50", "hole_masses_by_direction_mₑ": {"in the ab plane": "over 50", "along c": "over 50"}, "hole_density_of_states_mass_mₑ": 27, "effective_density_of_valence_states_at_300_K_per_cm3": 3.6e+21, "distance_to_the_next_valence_band_of_its_spin_eV": 0.05}, "ground_state": {"method": "r²SCAN+rVV10", "program": "dft", "energy_above_hull_meV_per_atom": 0, "magnetic_order": "antiferromagnetic"}, "notes_on_the_results": {"notes": ["Holes: 110 mₑ in the ab plane and 2800 along c, with a harmonic mean of 160. Their density-of-states mass, with all bands and valleys, is 27.2 mₑ. At the edge's own wavevector, the next band of its spin lies 1.48 eV lower. Among the states within 0.1 eV of the edge, that vertical distance falls to about 0.05 eV.", "The conduction band may be cerium's 4f, which r²SCAN misplaces.", "The magnetic cell is twice as large as the crystal's primitive cell. That folds the bands, so the next band can be the same one, brought from another wavevector.", "The remaining notes are on the crystal's structure and ground state.", "Beside the open 4f shell of trivalent Ce, the gap in r²SCAN+rVV10 usually opens at the 4f levels, and one of this size was typically a third of HSE06's in our tests."], "on_the_method": {"known_error": "We have no test on magnets or on bands as narrow as its electrons' and holes', whose masses depend strongly on the functional, and whose real carriers often hop as small polarons."}}, "run_times": {"this_property": ["r²SCAN+rVV10 single point with band energies, 6 runs (8 atoms, 968 k-points, spin-polarised): from 2.0 min (bands at 2 k-points) to 4.2 min (bands at 320 k-points) on 16 vCPUs, summing to 19 min.", "BoltzTraP2, band interpolation and Boltzmann transport (8 atoms, 14 bands, 583 irreducible k-points): 9 s on 4 vCPUs (AMD EPYC).", "Together these used 5.2 vCPU-hours."]}}